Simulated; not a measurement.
{"formula": "CaVF5", "space_group": "C2/c", "property": "band gap and magnetic moments under pressure", "method": {"name": "r²SCAN+U (U = 1 eV on V), from cells of slightly less and more volume with the shape and atoms relaxed, at 0 K", "program": "dft", "known_error": "In our tests of r²SCAN on nine mostly stiff crystals without moments, the gap's dE/d ln V was on average 1.0 eV from the measured one and its dE/dP 7 meV per GPa, though a soft crystal's error per GPa can be many times that, and those tests say nothing of a magnet's slopes."}, "notes": ["The remaining notes are on the crystal's structure and ground state.", "In our tests on five chlorides and bromides, the gap in r²SCAN with a U was up to 1.5 eV too narrow. We have tested no fluoride, whose gap may be several eV too narrow.", "r²SCAN+U can choose the wrong magnetic order, or give one to a crystal that really has none."], "caution": "Some of these results are doubtful; see the notes after them.", "values": {"gap_slope_with_pressure_meV_per_GPa": -4.3, "gap_slope_with_log_volume_eV": 0.35, "least_direct_gap_slope_with_log_volume_eV": 0.35, "log_moment_slope_with_log_volume": 0.08, "hydrostatic_bulk_modulus_GPa": 80.7}, "structure": {"cell": {"a": 9.045, "b": 6.463, "c": 7.686, "beta": 115.29}, "sites": [["Ca", "4e", 0, 0.4536, 0.25], ["V", "4a", 0, 0, 0], ["F", "4e", 0, 0.0875, 0.25], ["F", "8f", 0.0119, 0.2956, 0.9686], ["F", "8f", 0.2304, 0.02, 0.6193]], "relaxed_in": "r²SCAN+U (U = 1 eV on V)", "starting_structure": "a calculated one from the Materials Project"}, "ground_state": {"method": "r²SCAN+U", "program": "dft", "energy_above_hull_meV_per_atom": 0, "band_gap_eV": 1.88, "magnetic_order": "antiferromagnetic"}, "notes_on_the_results": {"notes": ["With 2% less and more volume (steps of 0.02 in ln V), and the shape and atoms relaxed, in the same magnetic order, the pressure changes by +1.67 and −1.56 GPa, which is a bulk modulus of 80.7 GPa. Each 1% of volume changes a by 0.27%, b by 0.36% and c by 0.35%, and the angles too.", "The r²SCAN+U gap changes by −7 meV when squeezed and by +7 meV when stretched, so dE/d ln V is 0.35 eV and dE/dP is −4.3 meV per GPa.", "The gap stays direct, so the least direct gap has nearly the same slope.", "The integral of the spin density's size, which is 0.30 μB per atom, changes by −0.17% when squeezed and by +0.17% when stretched, so d ln m/d ln V is 0.08.", "A slope of under 1 eV in the volume is within the method's error, so even its sign is unsure."]}, "run_times": {"this_property": ["r²SCAN+U relaxation in a fixed cell, 7 runs (14 atoms, 196 k-points, spin-polarised): from 26 s (1 step) to 73 s (4 steps) on 16 vCPUs (AMD EPYC), summing to 6.7 min.", "r²SCAN+U single point with band energies, 3 runs (14 atoms, 196 k-points, bands at 101 k-points, spin-polarised): 26 to 29 s each on 16 vCPUs (AMD EPYC), summing to 83 s.", "Together these used 2.2 vCPU-hours."]}}